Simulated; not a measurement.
{"formula": "CaYPd5P2", "space_group": "P4/mmm", "property": "electric field gradients and quadrupole couplings", "method": {"name": "r²SCAN", "program": "dft", "known_error": "In our tests on 74 crystals, 83 quadrupole couplings of various elements lay typically 10% from the measured ones, and within 25% four times in five, though small ones can be far off."}, "notes": ["The gradients are for atoms at rest. Vzz is the tensor's principal value of largest size. A coupling is the size of eQVzz/h, for the isotope's tabulated quadrupole moment Q (Stone, IAEA, INDC(NDS)-0833, 2021). A site's number counts its element's sites in the structure's order."], "caution": "Some of these results are doubtful; see the notes after them.", "values": {"sites": {"Ca": {"Vzz_1e21_V_per_m2": 0.59, "asymmetry": 0.0, "Vzz_axis": "along c", "isotope": "43Ca", "quadrupole_coupling_size_MHz": 0.58, "highest_NQR_line_MHz": 0.124}, "Y": {"Vzz_1e21_V_per_m2": -5.68, "asymmetry": 0.0}, "Pd1": {"Vzz_1e21_V_per_m2": null}, "Pd2": {"Vzz_1e21_V_per_m2": null}, "P": {"Vzz_1e21_V_per_m2": 5.6, "asymmetry": 0.0}}}, "structure": {"cell": {"a": 4.15, "c": 8.719}, "sites": [["Ca", "1a", 0, 0, 0], ["Y", "1b", 0, 0, 0.5], ["Pd", "1c", 0.5, 0.5, 0], ["Pd", "4i", 0, 0.5, 0.2398], ["P", "2h", 0.5, 0.5, 0.3725]], "relaxed_in": "r²SCAN", "starting_structure": "a calculated one from the Alexandria database"}, "ground_state": {"method": "r²SCAN", "program": "dft", "energy_above_hull_meV_per_atom": 60, "magnetic_order": "none"}, "notes_on_the_results": {"notes": ["In 10²¹ V/m², Vzz comes out as −3.62 (asymmetry 0.00) at Pd1 and −3.92 (asymmetry 0.74) at Pd2. That isn't given as a value, since it's what is left of large parts that cancel, on which our codes have disagreed.", "At Y and P, a coarser mesh of k-points may change the gradient by up to a quarter, or by 0.04 × 10²¹ V/m² where it is small."]}, "run_times": {"this_property": ["r²SCAN single point with electric field gradients (9 atoms, 2,700 k-points): 14 s on 16 vCPUs (AMD EPYC).", "r²SCAN single point with electric field gradients (9 atoms, 1,210 k-points): 16 s on 4 vCPUs (AMD EPYC).", "Together these used 4.8 vCPU-minutes."]}}